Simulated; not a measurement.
{"formula": "SrBiO3", "space_group": "R3", "property": "lattice thermal conductivity", "of": {"temperature_K": 300}, "method": {"name": "the phonons' Boltzmann equation with three-phonon, four-phonon and isotope scattering, and wave-like tunnelling between branches, on forces from r²SCAN", "program": "The DFT code, phono3py 4.13 and FourPhonon 1.3, with our own scripts for the force constants", "known_error": "In our test of r²SCAN near 300 K on 7 crystals with such strongly damped phonons, it was typically a factor of 1.4 from the measured value, and mostly too low."}, "notes": ["The crystal is taken as perfectly ordered, and any mixing of its elements on one kind of site, as in a solid solution, would usually lower the conductivity, and greatly if their masses differ widely.", "The conductivity is a mean over directions, for the perfect lattice as it is at 0 K, whether or not that survives to this temperature.", "The force constants were fitted to the forces in 142 randomly displaced supercells, with Born charges found by perturbation theory with r²SCAN.", "The strongest bonds set the cubic forces' share, which says little of a loosely held atom.", "The carriers' medians are weighted by the heat that each mode carries, and that of the free path needn't be the product of the other two. These medians follow whichever modes still carry the heat, so more scattering can raise them.", "Branches are counted from the lowest at each wavevector.", "The phonons' mesh has 1,089 wavevectors, and a listed mode's share of the heat is that of all its equivalent wavevectors together. The modes nearest Γ also stand for the longer waves that the mesh misses, so their shares, and those of the lowest frequencies, depend on the mesh.", "Tunnelling between branches is in the conductivity, and is left out of the shares of the heat and of the medians.", "The grains' walls are taken to scatter every phonon. The values by axis within one grain have the bulk crystal's tunnelling.", "An element's sites are numbered in the order in which the structure lists them.", "Wavevectors q are in the reciprocal axes of the conventional cell.", "The vibrations are calculated without spin–orbit coupling, which can shift them with such heavy atoms.", "The remaining notes are on the crystal's structure and ground state.", "The gap in r²SCAN is typically 20 to 30% too narrow, by our tests."], "caution": "Some of these results are doubtful; see the notes after them.", "values": {"conductivity_W_per_m_K": 2.4, "conductivity_by_axis_W_per_m_K": {"a": 2.6, "b": 2.6, "c": 2.1}, "isotopically_pure_conductivity_W_per_m_K": 2.4, "conductivity_in_100_nm_grains_W_per_m_K": 1.8, "conductivity_by_axis_within_one_100_nm_grain_W_per_m_K": {"a": 2.0, "b": 2.0, "c": 1.5}, "frequency_below_which_heat_is_carried_in_100_nm_grains_cm-1": {"50%": 49, "90%": 136}, "percent_of_heat_by_the_lowest_three_branches_in_100_nm_grains": 74, "lattice_thermal_diffusivity_mm2_per_s": 1.1, "isochoric_heat_capacity_MJ_per_m3_K": 2.15, "heat_carriers": {"median_free_path_nm": 29, "median_speed_km_per_s": 2.2, "median_lifetime_ps": 11, "percent_of_heat_capacity_that_carries_half_the_heat": 0.57}, "frequency_below_which_heat_is_carried_cm-1": {"50%": 39, "90%": 122}, "percent_of_heat_by_frequency_cm-1": {"0 to 20": 12, "20 to 40": 41, "40 to 60": 20, "60 to 80": 9, "80 to 100": 4, "100 to 120": 3, "120 to 140": 4, "140 to 160": 1, "160 to 180": 1, "over 180": 4}, "percent_of_heat_by_branch": {"1": 23, "2": 31, "3": 27, "4": 3, "5": 2, "6": 2, "7 to 30": 12}, "modes_that_carry_the_most_heat": [{"branch": 3, "at": "q = (1/11, 0, 0)", "equivalent_wavevectors": 6, "frequency_cm-1": 29, "speed_km_per_s": 4.8, "lifetime_ps": 24, "percent_of_heat": 6.2}, {"branch": 1, "at": "q = (1/11, 0, 0)", "equivalent_wavevectors": 6, "frequency_cm-1": 12, "speed_km_per_s": 2.0, "lifetime_ps": 85, "percent_of_heat": 3.9}, {"branch": 2, "at": "q = (1/11, 0, 0)", "equivalent_wavevectors": 6, "frequency_cm-1": 15, "speed_km_per_s": 2.5, "lifetime_ps": 54, "percent_of_heat": 3.6}, {"branch": 2, "at": "q = (1/11, 0, 1/3)", "equivalent_wavevectors": 6, "frequency_cm-1": 22, "speed_km_per_s": 2.4, "lifetime_ps": 47, "percent_of_heat": 3.2}, {"branch": 3, "at": "q = (0, 0, 1/3)", "equivalent_wavevectors": 2, "frequency_cm-1": 28, "speed_km_per_s": 3.8, "lifetime_ps": 42, "percent_of_heat": 3.1}, {"branch": 2, "at": "q = (0, 1/11, 1/3)", "equivalent_wavevectors": 6, "frequency_cm-1": 22, "speed_km_per_s": 2.4, "lifetime_ps": 43, "percent_of_heat": 2.9}, {"branch": 3, "at": "q = (0, 1/11, 1/3)", "equivalent_wavevectors": 6, "frequency_cm-1": 40, "speed_km_per_s": 4.2, "lifetime_ps": 13, "percent_of_heat": 2.6}, {"branch": 3, "at": "q = (1/11, 0, 1/3)", "equivalent_wavevectors": 6, "frequency_cm-1": 39, "speed_km_per_s": 4.1, "lifetime_ps": 12, "percent_of_heat": 2.4}], "heat_capacity_weighted_anharmonic_linewidth_percent_of_frequency": 4.9, "cubic_forces_at_classical_thermal_displacements_percent_of_harmonic": 16, "four_phonon_percent_of_heat_carrying_phonons_scattering": 8, "tunnelling_percent_of_conductivity": 18}, "structure": {"cell": {"a": 6.001, "c": 15.801}, "sites": [["Sr", "3a", 0, 0, 0], ["Sr", "3a", 0, 0, 0.2686], ["Bi", "3a", 0, 0, 0.4842], ["Bi", "3a", 0, 0, 0.7834], ["O", "9b", 0.0628, 0.388, 0.066], ["O", "9b", 0.068, 0.7305, 0.55]], "relaxed_in": "r²SCAN", "starting_structure": "a calculated one from the Alexandria database"}, "ground_state": {"method": "r²SCAN", "program": "dft", "energy_above_hull_meV_per_atom": 39, "magnetic_order": "none"}, "notes_on_the_results": {"notes": ["The conductivity would be 7% higher without four-phonon scattering, and unchanged in the relaxation-time approximation.", "Our own correction for the longest sound waves, which phono3py's mesh samples poorly, gives 12% of the conductivity.", "Tunnelling isn't calculated again for the mean values without four-phonon scattering, with one isotope of each element and in grains, but is held at 0.43 W/(m K).", "By the fitted force constants, the lowest optical mode at Γ is 100 cm⁻¹, moving the atoms mostly along c, with 88% of its kinetic energy on Bi (57% on Bi2 and 31% on Bi1) and 10% on Sr; and the lowest mode of the waves that double the cell, at q = (1/2, 0, 1/2), is 33 cm⁻¹, with 39% of its kinetic energy on Bi (21% on Bi2 and 19% on Bi1), 32% on Sr (20% on Sr2 and 12% on Sr1) and 29% on O (18% on O1 and 10% on O2). Under 40 cm⁻¹ the fit can be off by tens of cm⁻¹, and can hide a weak instability.", "At 300 K its phonons are strongly damped. Heat then also shifts their frequencies, which is left out, and can change the value by a third or more.", "A separate calculation of its harmonic spectrum, by frozen waves, found no imaginary mode at its own wavevectors.", "The remaining notes are on the crystal's structure and ground state.", "The crystal lies 39 meV per atom above another structure of this formula, a measured one (COD 1008815) in space group P2_1/c."]}, "run_times": {"this_property": ["Drawing of randomly displaced supercells: 2 s on 4 vCPUs (Intel Xeon).", "r²SCAN single point, 132 runs: from 8 s (30 atoms, 4 k-points) to 56 s (50 atoms, 4 k-points) on 4 vCPUs (AMD EPYC), summing to 43 min.", "r²SCAN single point, 14 runs (50 atoms): from 11 s to 17 s (both of those: 2×2×2 k-mesh) on 16 vCPUs (AMD EPYC), summing to 3.3 min.", "r²SCAN DFPT permittivity and Born charges with their ground state (10 atoms, 98 k-points, further k-points of its own for the field's response): 12 s on 16 vCPUs (AMD EPYC).", "phono3py and FourPhonon, phonon Boltzmann transport with three-phonon scattering and randomly sampled four-phonon processes, after a fit of force constants to given forces (10 atoms, 1,089 three-phonon q-points): 4.5 min on 16 vCPUs (AMD EPYC).", "Together these used 5.0 vCPU-hours."]}}